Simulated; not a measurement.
{"formula": "Rb2BaZn2O4", "space_group": "C2/m", "property": "relaxed structure and formation energy", "method": {"name": "r²SCAN", "program": "dft", "known_error": "On oxides and halides in our tests, it missed measured formation enthalpies by 0.07 eV per atom and volumes by 1% on average. Its competing phases and elements may have used any of our builds. Put on one zero, their energies agreed within 0.13 meV per atom in nine of ten, but about one magnetic run in fifty ended in another state."}, "notes": ["A learned potential took the relaxation's first steps, and DFT finished it. No distortion of lower symmetry was looked for, except any that an order of spins or orbitals brings, so the crystal may be unstable against one.", "The hull is built from a list of measured and predicted phases of these elements, in the same method. Most of those were relaxed by a learned potential and then loosely by DFT, which in a few left the potential's cell as it was.", "A label such as O1 counts that element's sites, in the structure's order.", "The formation energy is relative to bcc Rb, bcc Ba, hcp Zn and O₂ molecules.", "Our list of phases has no other structure of this formula, so none was compared.", "The gap of an oxide of Zn, Cd, In or tetravalent Sn in r²SCAN is often half the real one."], "structure": {"cell": {"a": 12.771, "b": 3.766, "c": 9.623, "beta": 132.02}, "sites": [["Rb", "4i", 0.1572, 0, 0.7603], ["Ba", "2a", 0, 0, 0], ["Zn", "4i", 0.357, 0, 0.6286], ["O", "4i", 0.2316, 0, 0.3623], ["O", "4i", 0.4525, 0, 0.1482]], "relaxed_in": "r²SCAN", "before_relaxation": {"source": "a calculated one from the Alexandria database", "space_group": "C2/m", "cell": {"a": 13.036, "b": 3.852, "c": 9.556, "beta": 131.07}, "sites": [["Rb", "4i", 0.1585, 0, 0.7597], ["Ba", "2a", 0, 0, 0], ["Zn", "4i", 0.3579, 0, 0.6249], ["O", "4i", 0.2295, 0, 0.3574], ["O", "4i", 0.4551, 0, 0.1544]]}}, "values": {"formation_energy_eV_per_atom": -1.763, "energy_above_hull_meV_per_atom": 41, "cohesive_energy_eV_per_atom": 3.74, "band_gap_eV": 2.29, "gap_is_direct": false, "least_direct_gap_eV": 2.46, "density_g_per_cm3": 4.86, "volume_Å3_per_atom": 19.1, "magnetic_order": "none", "dimensions_of_bonding": 3, "is_polar": false, "nearest_neighbours_Å": {"Zn–O": 1.88, "Ba–O": 2.66, "Rb–O": 2.82}, "neighbours": {"Rb": "5 O (2 at 2.82, 2 at 3.03 and 1 at 3.05 Å) [RbO₅ square pyramid]", "Ba": "6 O at 2.66 Å [BaO₆ octahedron, angles 76 to 104°]", "Zn": "4 O (1 at 1.88, 1 at 1.91 and 2 at 2.23 Å, the nearest two 145° apart) [ZnO₄, with angles of 94, 105, 115 and 145°]", "O1": "3 Zn (1 at 1.91 and 2 at 2.23 Å), 1 Ba at 2.66 Å and 2 Rb at 3.03 Å", "O2": "1 Zn at 1.88 Å, 2 Ba at 2.66 Å and 3 Rb (2 at 2.82 and 1 at 3.05 Å)"}, "shortest_distances_of_other_pairs_Å": {"Zn–Zn": 2.84, "Ba–Zn": 3.3, "Rb–Zn": 3.53, "Rb–Rb": 3.77, "Ba–Ba": 3.77, "Rb–Ba": 3.81}, "lowest_mixture_of_other_formulas": [{"formula": "Rb2ZnO2", "space_group": "P2_1/c", "share_of_atoms": 0.417, "formation_energy_eV_per_atom": -1.429, "structure_is_from": "the Materials Project"}, {"formula": "Ba2ZnO3", "space_group": "C2/c", "share_of_atoms": 0.333, "formation_energy_eV_per_atom": -2.456, "structure_is_from": "the Materials Project"}, {"formula": "Rb2Zn3O4", "space_group": "C2/c", "share_of_atoms": 0.25, "formation_energy_eV_per_atom": -1.559, "structure_is_from": "the Materials Project"}], "energy_above_that_mixture_meV_per_atom": 41}, "notes_on_the_results": {"notes": ["Through its 6 O, Ba shares edges with 2 Ba and 4 Zn, and corners with 2 Zn. Through its 4 O, Zn shares edges with 2 Ba and 2 Zn, and corners with 1 Ba and 2 Zn (Zn–O–Zn 115°). That count leaves out Rb.", "No moments survive from a start with parallel spins.", "The band gap is indirect, from the zone-boundary point k = (0.5, 0.5, 0) to Γ. The least direct gap lies at Γ. Here k is in the reciprocal axes of the conventional cell."]}, "run_times": {"relaxation_and_ground_state": ["The learned potential PET-MAD, first guess at the structure, which DFT may not use (9 atoms): 23 s on 4 vCPUs (Intel Xeon).", "r²SCAN single point, 2 runs (9 atoms): 12 s (48 k-points, spin-polarised) and 22 s (240 k-points) on 4 vCPUs (Intel Xeon).", "r²SCAN relaxation (9 atoms, 48 k-points, 6 steps): 19 s on 4 vCPUs (Intel Xeon).", "r²SCAN single point with band energies, 3 runs (9 atoms, 48 k-points): from 11 s (bands at 27 k-points) to 18 s (bands at 138 k-points) on 4 vCPUs (Intel Xeon), summing to 41 s.", "Together these used 7.8 vCPU-minutes."]}}